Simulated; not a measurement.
{"film": "Ru", "face": "Ru(10-11)", "precursor": "RuO4", "co_reactants": ["HCOOH"], "about": "A calculated cycle of thermal atomic layer deposition (ALD), in growth on one face of the film itself, so it says nothing of nucleation on another material. Its values are calculated, and use a measurement only where they say so. The precursor and the process may never have been tried, and volatility wasn't calculated. * marks an adsorbed species, (g) a gas and (s) a solid. Formulas show which atoms are joined, and no multiple bonds.", "caveat": "In rev-vdW-DF2's tests of this slab with Cl, CO and an adatom, a finer k-mesh than the energies' moved an energy of adsorption by up to 0.02 eV (1.0%), a wider cell (where the site was the same) by 0.008 eV (0.4%), and more held layers by 0.09 eV (4.8%), where the percentages are of those energies' mean size.", "series": ["Thermal ALD on Ru(10-11) with HCOOH, in which the metal's precursor changes", "Thermal ALD on Ru(10-11) from RuO4, in which the co-reactant changes", "Thermal ALD from RuO4 and HCOOH, in which the film or its face changes"], "conditions": "RuO4 at 10 Pa for 2 s, then HCOOH at 100 Pa for 10 s, each followed by 5 s in vacuum.", "method": {"slab": "The slab was cut from the crystal at rev-vdW-DF2's lattice (a = 2.711, c = 4.276 Å), and is 6.5 Å thick, with its lowest 50% of atoms held. In rev-vdW-DF2 its surface energy is 10% above that of the lowest face that was tried, (0001).", "dft": "Plane-wave PAW DFT in our DFT code. Each adsorbed fragment and each step was calculated alone on a slab about 11 to 14 Å wide. Learned potentials proposed poses and paths, and rev-vdW-DF2 gave the structures and the adsorbates' harmonic vibrations. r²SCAN+rVV10, optB88-vdW and RPBE are single points on those. optB88-vdW is close kin to rev-vdW-DF2, so their agreement shows little. RPBE has no dispersion, and can leave a molecule unbound on those structures, which acts as a false barrier to its landing, so its kinetics means little for bulky precursors.", "network": "The steps were listed by rule: the loss of each ligand, the scissions of small fragments, chosen transfers of H and of ligands, and the ways to volatile products. A step outside that list may be faster. A metal complex or silane that any of our cycles doses is taken only in the pose in which it lands, even where a step makes it on the face. Some have a form that is lower by 0.2 to about 2 eV, so such a step can be far too slow. No step here joins C* to C2*, which can matter. ", "rates": "Harmonic transition-state theory, on the adsorbates' own modes less a saddle's lowest, with those under 50 cm⁻¹ raised to that, and ideal gases with their full entropy. There's no tunnelling, and equivalent paths count once. Diffusion and a molecule's landing in its adsorbed state are assumed to have no barrier. An atom joins or leaves a solid, with no barrier, as a bare adatom. On a flat face a lone one usually lies well above the solid, so the last ligand may leave more easily at a real step or island. A metal atom can also do so with one of the face's O, as at a kink, and in a further run with one halogen. Either can give etching, which may or may not be real. Where DFT's layers of a compound film's own elements, or of Al or Zn, gather into islands, atoms also pass straight between those and the solids, which can speed etching as well as growth, though a step's values are a lone adatom's. Other atoms first have to leave theirs.", "simulation": "Our own mean-field rate equations, with 15 sites a nm² and nothing fitted to measurements, ran from the clean face for up to 100 cycles. Residues can go on building up for thousands, so even a growth that isn't marked as still changing may later fall, or stop. By-products never return, one with a metal, Si or B but no C or H leaves no faster than its vapour pressure in that functional allows (where it isn't also a reactant, and the calculated solids and 100 Pa of O2 can make it up; RPBE's is often many powers of ten above the others', and can give false etching), and the face keeps its structure. In a cycle, residues stay on top and block the face, and a solid that their chemical potentials favour is only noted. The precursor was also run by itself, on the steps that all its cycles on this face share, and once more with its metal's carbides, nitrides, oxides and phosphides free to grow and one atomic layer of the film within reach. Any carbon of its own can also become graphite, with no barrier, in a third such run, and in no other. In those three its own O, and its N except on a nitride, are crowded as its other fragments are. No other solid has a surface of its own, so the model can miss the growth of an oxide that ends a real window. The cycles ended sooner only where they repeated exactly, or were very slow to integrate. Any others are marked as still changing if their deposit varied by over 5% plus 0.005 atoms a nm² in the last 30, unless they swing. A swing's mean can depend on the time steps. Bare foreign adatoms that are under 1e-20 a site name no solid, unless the face also holds islands of them, or bare carbon chains.", "crowding": "A fragment's binding weakens as in DFT's layers of it, or of one with the same two or more atoms other than H, and steeply beyond the densest, which a small cell can make too sharp for a large ligand. Any other, and NH3, is raised by the layer's spreading pressure times its van der Waals footprint, and if it's volatile by at most its binding. Any attraction in DFT's layers is left out, unless single atoms gather into islands. A gas with a calculated vapour pressure counts as volatile above 1e-4 Pa, a sharp switch that can itself start or stop the growth. Only this cycle's own layers lend their curves, so another cycle on this face may crowd the same fragment differently. A molecule that may lie on top of the layer takes almost no room, so one that evaporates slowly can pile up past a layer. A metal complex's saddle is raised as its reactants are, and any other by the mean of its two sides. There are no hydrogen bonds between unlike species, so NH3 and H2O are hindered too much. In 5678 of our rev-vdW-DF2 calculations of a fragment or a saddle in a layer of another, made after this rule was chosen, the mean rise was 0.52 eV, and 0.80 eV by this rule, whose mean error was 0.50 eV (77% of the rises' mean size). 40% of those layers were of O, CO, Cl or F, and 75% on pure metals. A full layer can jam, since a step's products need their whole size in it, which can give a false lack of growth. Growth can be very sensitive to those sizes: making one residue 7% smaller cut one cycle's a hundredfold, and giving fragments that differ only in H their own sizes, in place of one, moved some onsets by over 200 K, in several functionals alike. The model also assumes that H crowds only H, that bare metal atoms crowd only each other, that a co-reactant's own O, N, halogen, Si, B, Al or Zn species crowd only each other (but for O beside a halide or oxide precursor), and that all the rest crowd each other. In DFT's layers those groups do crowd each other. The assumption stands in for a real layer's defects and for reactions on top of it, so the groups' amounts can add up to more than a real face holds. One further run has a single group."}, "checks_against_measurements": ["This model missed our pass mark against published processes (70% of each outcome right, and temperatures within 50 K, better than guessing their median and 75% in order). So did an earlier version, whose cases guided its changes. It ran at its own doses, on flat faces, and is fitted to no case, but wasn't built blind to any. Growth counted, self-limited or not, at any temperature that the paper tried, unless one foreign solid stayed favoured. The figures are rev-vdW-DF2's. Its new cases are too few for a pass. Of 6 processes that grew the metal, it grew it in 3, but all of those are just old cases with one more dose. In 6 that grew an oxide or a nitride, it grew no metal, but nothing else either. For 7 precursors, its temperatures of decomposition were a mean 219 K from the published ones (42% of the absolute temperature; +162 K with its sign), or 120 K (23%; +40 K) if their carbon can become graphite, against 85 K for guessing their median. Many of the published ones are only upper bounds, and one is disputed. On the old cases, which are no test of the changes, it grew the metal in 19 of the 24 that did (RPBE in 4, and rev-vdW-DF2 in 2 if every adsorbate crowds every other), and wrongly in 3 of the 11 that didn't. It was off by 78 K (16%; +58 K) in 18 lowest reported temperatures of growth, against 47 K for guessing, and by 267 K (50%; +255 K) in 8 of decomposition, or 126 K (24%; +37 K) with graphite, against 86 K. Temperatures outside 50 to 650 °C count as those ends, and without graphite 9 of the 15 precursors didn't decompose below 650 °C. Most of the processes that grew the metal burn the ligands of Ru, Rh or Ir, and none confirms the model's growth from a chloride, or of a silicide or an aluminide.", "The model also missed our pass mark on published processes for Co, Cu, Ni, Pt, W and four nitrides, with no silicide or aluminide among them. They were listed beforehand, but the model was then changed after runs on closely related cycles, and a few weren't calculated. In rev-vdW-DF2 it grew the metal in 13 of 15 that did (7 if every adsorbate crowds every other, and 4 in RPBE), though two of those were only a Cu precursor's own decomposition. The count stayed at 13 until more of nitrogen's steps were added, which made it 14, but that came after these results had been seen, so the gain is no test. It grew the metal in just 2 of 12 more that had been set aside as poorer tests. It grew a conducting nitride in 2 of 10 that did, and only from 450 °C. Of 28 that gave an oxide, another nitride or nothing, it wrongly grew the conductor in 11 (4 with that crowding), and nothing in 14. With O₂ or O₃ as the only co-reactant, all 12 processes of Co, Cu, Ni and W really gave oxides, but it gave the metal in 7. It was off by a mean 122 K (23% of the absolute temperature; +89 K with its sign) in 11 lowest reported temperatures of growth, most of all on the nitrides, against 79 K for guessing their median. In 11 temperatures of decomposition, many only bounds and none on Cu or Ni, it was off by 264 K (51%; +264 K), or 135 K (26%; +84 K) with graphite, against 66 K. Those figures count as 650 °C the 2 that didn't grow below that, and the 7 that didn't decompose (1 with graphite).", "Against the tabulated enthalpies of 26 whole reactions of 12 precursors (halides, carbonyls and RuO₄), for each molecule of precursor, the mean absolute error was 1.57 eV (47% of the mean size) in rev-vdW-DF2, 1.59 (47%) in r²SCAN+rVV10, 1.94 (57%) in optB88-vdW and 1.76 (52%) in RPBE. Every one was too far uphill in every method, so the methods' spread doesn't show this error. VASP repeated three of them in all but RPBE, and was a further 0.05 to 0.36 eV uphill (2% to 13% of the error). In rev-vdW-DF2, 93 differences between them of over 0.3 eV (5.1 on average) were 15% off, and 95% had the right sign. So rev-vdW-DF2 missed our pass mark (0.5 eV and 15%). For 3 that burn two precursors' ligands, the mean absolute error was 5.53 eV (8.9% of the mean size) in rev-vdW-DF2, 4.46 (7.1%) in r²SCAN+rVV10, 5.67 (9.1%) in optB88-vdW and 4.88 (7.8%) in RPBE. So rev-vdW-DF2 missed our pass mark (the same).", "Against 15 barriers of small molecules on Ru, Rh, Ir and NiAl, derived from measurements (three are those of functionals that match molecular beams, one of them RPBE), the mean absolute error was 0.41 eV (46% of the mean size) in rev-vdW-DF2, 0.50 (55%) in r²SCAN+rVV10, 0.35 (39%) in optB88-vdW and 0.16 (18%) in RPBE. On average rev-vdW-DF2 put the 7 from the gas 0.56 eV (77%) too low, the 5 splittings on the surface 0.29 eV (31%) too low and the 3 recombinations 0.28 eV (22%) too high. In rev-vdW-DF2, 29 differences between them of over 0.2 eV (0.87 on average) were 58% off, and 86% had the right sign. So rev-vdW-DF2 missed our pass mark (0.2 eV and 25%, with differences under 50% off and 85% right in sign). RPBE met it. Trends between faces are barely tested. No measured case had a halogen, a precursor or a large ligand, or was on Mo or a silicide.", "Against 9 binding energies of H, O and small molecules on Ru, Rh and Ir, derived from measurements, the mean absolute error was 0.33 eV (29% of the mean size) in rev-vdW-DF2, 0.49 (43%) in r²SCAN+rVV10, 0.33 (29%) in optB88-vdW and 0.29 (25%) in RPBE. In rev-vdW-DF2, all of them were too strong. RPBE's error is mostly that of NH₃ and two alkanes, which it binds too weakly or not at all. In rev-vdW-DF2, 7 differences between them of over 0.2 eV (0.61 on average) were 25% off, and 100% had the right sign. So rev-vdW-DF2 missed our pass mark (0.2 eV and 25%, with differences under 50% off and 85% right in sign). Trends between faces are barely tested. No measured case had a halogen, a precursor or a large ligand, or was on Mo or a compound."], "this_network": {"fragments": 46, "steps": {"with a saddle": 95, "with no saddle on their lowest proposed path": 1, "with an estimated top": 1}, "layers": 11}, "how_steps_are_given": "Each functional's list is the reaction energy and the barrier (electronic, in eV), and log10 of the rate constant per second at 200, 300 and 400 °C. All are for the bare face, and count from reactants that lie apart, so crowding changes them. A rate is the constant times each reactant's coverage, and a landing's is for one site at its dose's pressure. The bonds and the prefactor are rev-vdW-DF2's, and the prefactor goes with the electronic barrier at 300 °C. The lists of fastest steps rank only scissions, chosen transfers and desorption, and not additions or most other reverse steps, which may be faster.", "cycle": {"simulation": "rev-vdW-DF2's at 325 °C", "outcome": "self-limited growth", "its last cycle's balance for each Ru atom, to two figures, without traces but with side reactions, which an endless supply of gas can make huge": "RuO4(g) + 870 HCOOH(g) → Ru(s) + 870 CO2(g) + 2.9 CO(g) + 870 H2(g) + 0.72 O2(g) + 5.5 H2O(g)", "route": "One closed route along that cycle's net flows, for one unit of Ru. Others run beside it, so its net reaction needn't be the balance.", "net": {"reaction": "RuO4(g) + 8 HCOOH(g) → Ru(s) + 8 CO2(g) + 4 H2(g) + 4 H2O(g)", "electronic energy, and free energy at 200, 300 and 400 °C with each gas at 1 bar, in eV": {"rev-vdW-DF2": [-6.28, -11.03, -11.85, -12.68], "r²SCAN+rVV10": [-6.62, -11.36, -12.18, -13.02], "optB88-vdW": [-6.36, -11.1, -11.93, -12.76], "RPBE": [-6.92, -11.66, -12.49, -13.32]}, "agreement": "The functionals agree on the sign at 300 °C, where they differ by up to 0.64 eV, or 5% of its mean size.", "by_other_methods": {"about": "Enthalpy at 298 K, partly from measurement. The gases and the solid's free atoms are in each method, in Gaussians, with rev-vdW-DF2's vibrations. The atoms condense by their elements' measured enthalpies of sublimation (CRC Handbook, 2000), and a compound forms from its elements in rev-vdW-DF2. It has no spin–orbit coupling, whose lowering of a heavy atom would put deposition further downhill. No rate or simulation uses it. Against the tabulated enthalpies of 12 reductions of gaseous halides and oxides by H₂, the mean absolute error was 0.46 eV (20% of the mean size) in ωB97M-V, 0.55 (23%) in ωB97M(2) and 0.35 (15%) in CCSD(T). So ωB97M-V missed our pass mark (0.5 eV and 15%). On the 26 reactions by which the slabs' methods were checked, the mean absolute error was 0.72 eV (21% of the mean size) in ωB97M-V, 0.85 (25%) in ωB97M(2) and 0.32 (9.4%) in CCSD(T). On the 3 that burn ligands, the mean absolute error was 1.68 eV (2.7% of the mean size) in ωB97M-V, 1.68 (2.7%) in ωB97M(2) and 0.32 (2.1%) in CCSD(T) (on the 1 that gave a value). No scored case had Rh or Ir.", "enthalpy_at_25_°C_eV": {"CCSD(T)": -9.05, "ωB97M-V": -10.34, "ωB97M(2)": -8.49}}}, "doses": [{"dose": "RuO4", "sum": "RuO4(g) → RuO4*", "steps": [{"step": "RuO4(g) → RuO4*", "rev-vdW-DF2": [-6.2, 0.0, 3.8, 3.8, 3.7], "r²SCAN+rVV10": [-7.02, 0.0, 3.8, 3.8, 3.7], "optB88-vdW": [-6.2, 0.0, 3.8, 3.8, 3.7], "RPBE": [-4.37, 0.0, 3.8, 3.8, 3.7]}]}, {"dose": "HCOOH", "sum": "RuO4* + 8 HCOOH(g) → Ru(s) + 8 CO2(g) + 4 H2(g) + 4 H2O(g)", "steps": [{"step": "RuO4* → RuO3* + O*, with no saddle by assumption", "note": "Many starts of RuO4* fell apart as they relaxed on the learned potential PET-MAD, so the simulation lets it split and rejoin with no saddle, beside any path that has one. DFT didn't test that.", "reaction_energy_eV": {"rev-vdW-DF2": -0.55, "r²SCAN+rVV10": -0.62, "optB88-vdW": -0.46, "RPBE": -0.39}}, {"step": "RuO3* → RuO2* + O*", "rev-vdW-DF2": [-1.32, 0.12, 12.0, 12.2, 12.3], "r²SCAN+rVV10": [-1.35, 0.21, 10.9, 11.4, 11.6], "optB88-vdW": [-1.31, 0.1, 12.2, 12.4, 12.5], "RPBE": [-1.36, 0.0, 13.0, 13.1, 13.1], "bonds_at_the_saddle": "Ru–O 2.28 Å", "log10_prefactor": 13.2}, {"step": "HCOOH(g) → HCOOH*", "times": "8", "rev-vdW-DF2": [-1.08, 0.0, 5.1, 5.0, 5.0], "r²SCAN+rVV10": [-1.36, 0.0, 5.1, 5.0, 5.0], "optB88-vdW": [-1.06, 0.0, 5.1, 5.0, 5.0], "RPBE": [0.0, 0.0, -0.2, -0.1, 0.1]}, {"step": "RuO2* → RuO* + O*", "rev-vdW-DF2": [-0.11, 0.71, 6.1, 7.4, 8.4], "r²SCAN+rVV10": [-0.12, 0.82, 4.9, 6.4, 7.5], "optB88-vdW": [-0.1, 0.69, 6.2, 7.5, 8.4], "RPBE": [-0.18, 0.41, 9.3, 10.0, 10.6], "bonds_at_the_saddle": "Ru–O 2.32 Å", "log10_prefactor": 13.6}, {"step": "RuO* → Ru(s) + O*, as at a kink, with no saddle by assumption", "reaction_energy_eV": {"rev-vdW-DF2": -1.1, "r²SCAN+rVV10": -1.09, "optB88-vdW": -1.05, "RPBE": -0.99}}, {"step": "HCOOH* + O* → HCOO* + OH*", "times": "8", "rev-vdW-DF2": [-0.45, 0.16, 13.0, 13.1, 13.1], "r²SCAN+rVV10": [-0.47, 0.2, 12.6, 12.9, 13.0], "optB88-vdW": [-0.53, 0.11, 13.0, 13.1, 13.1], "RPBE": [-0.72, 0.0, 13.0, 13.1, 13.1], "bonds_at_the_saddle": "O–H 1.18 Å, H–O 1.25 Å", "log10_prefactor": 14.4}, {"step": "HCOO* → CO2* + H*", "times": "8", "rev-vdW-DF2": [-0.07, 0.58, 8.0, 8.8, 9.3], "r²SCAN+rVV10": [-0.23, 0.49, 8.9, 9.5, 10.0], "optB88-vdW": [0.1, 0.72, 6.4, 7.5, 8.2], "RPBE": [0.3, 0.86, 4.9, 6.2, 7.2], "bonds_at_the_saddle": "C–H 1.48 Å", "log10_prefactor": 13.8}, {"step": "CO2* → CO2(g)", "times": "8", "rev-vdW-DF2": [0.86, 0.86, 7.4, 9.0, 10.1], "r²SCAN+rVV10": [1.14, 1.14, 4.4, 6.5, 8.0], "optB88-vdW": [0.79, 0.79, 8.1, 9.6, 10.6], "RPBE": [-0.15, 0.0, 13.0, 13.1, 13.1], "log10_prefactor": 16.5}, {"step": "2 OH* → H2O* + O*", "times": "4", "rev-vdW-DF2": [0.23, 0.61, 6.4, 7.5, 8.3], "r²SCAN+rVV10": [0.36, 0.72, 5.2, 6.5, 7.4], "optB88-vdW": [0.21, 0.56, 6.9, 7.9, 8.6], "RPBE": [-0.07, 0.46, 8.0, 8.8, 9.4], "bonds_at_the_saddle": "O–H 1.05 Å, H–O 1.48 Å", "log10_prefactor": 12.8}, {"step": "H2O* → H2O(g)", "times": "4", "rev-vdW-DF2": [0.65, 0.65, 8.6, 9.6, 10.3], "r²SCAN+rVV10": [0.78, 0.78, 7.3, 8.5, 9.4], "optB88-vdW": [0.66, 0.66, 8.5, 9.6, 10.2], "RPBE": [0.26, 0.26, 12.8, 13.1, 13.1], "log10_prefactor": 15.4}, {"step": "2 H* → H2*, with no saddle by assumption", "times": "4", "note": "Many starts of H2* fell apart as they relaxed on the learned potential PET-MAD, so the simulation lets it split and rejoin with no saddle, beside any path that has one. DFT didn't test that.", "reaction_energy_eV": {"rev-vdW-DF2": 0.81, "r²SCAN+rVV10": 0.92, "optB88-vdW": 0.74, "RPBE": 0.74}}, {"step": "H2* → H2(g)", "times": "4", "rev-vdW-DF2": [0.53, 0.53, 9.0, 9.9, 10.5], "r²SCAN+rVV10": [0.68, 0.68, 7.4, 8.6, 9.4], "optB88-vdW": [0.47, 0.47, 9.6, 10.4, 10.9], "RPBE": [0.32, 0.32, 11.3, 11.8, 12.1], "log10_prefactor": 14.6}]}]}, "competing_reactions": {"fastest_steps_of_each_reactant_and_ligand": {"RuO4*": [{"step": "RuO4* → RuO3* + O*, with no saddle by assumption", "values": "as above"}, {"step": "RuO4* → RuO3* + O*", "rev-vdW-DF2": [-0.55, 0.12, 11.3, 11.5, 11.7], "r²SCAN+rVV10": [-0.62, 0.16, 10.8, 11.1, 11.3], "optB88-vdW": [-0.46, 0.14, 11.1, 11.3, 11.5], "RPBE": [-0.39, 0.06, 11.9, 12.0, 12.1], "bonds_at_the_saddle": "Ru–O 2.86 Å", "log10_prefactor": 12.6}, {"step": "RuO4* → RuO4(g)", "rev-vdW-DF2": [6.2, 6.2, -48.8, -37.4, -29.4], "r²SCAN+rVV10": [7.02, 7.02, -57.5, -44.6, -35.5], "optB88-vdW": [6.2, 6.2, -48.7, -37.4, -29.4], "RPBE": [4.37, 4.37, -29.3, -21.3, -15.7], "log10_prefactor": 17.1}], "HCOOH*": [{"step": "HCOOH* + O* → HCOO* + OH*", "values": "as above"}, {"step": "HCOOH* → COOH* + H*", "rev-vdW-DF2": [-0.79, 0.09, 13.0, 13.1, 13.1], "r²SCAN+rVV10": [-0.85, 0.06, 13.0, 13.1, 13.1], "optB88-vdW": [-0.7, 0.17, 12.5, 12.7, 12.8], "RPBE": [-0.85, 0.04, 13.0, 13.1, 13.1], "bonds_at_the_saddle": "C–H 1.34 Å", "log10_prefactor": 13.9}, {"step": "HCOOH* → HCOO* + H*", "rev-vdW-DF2": [-1.04, 0.43, 11.5, 12.1, 12.5], "r²SCAN+rVV10": [-1.08, 0.55, 10.2, 11.0, 11.6], "optB88-vdW": [-1.08, 0.4, 11.8, 12.3, 12.7], "RPBE": [-1.32, 0.07, 13.0, 13.1, 13.1], "bonds_at_the_saddle": "O–H 1.33 Å", "log10_prefactor": 15.9}, {"step": "HCOOH* → HCOOH(g)", "rev-vdW-DF2": [1.08, 1.08, 6.8, 8.7, 10.1], "r²SCAN+rVV10": [1.36, 1.36, 3.8, 6.3, 8.0], "optB88-vdW": [1.06, 1.06, 7.0, 8.9, 10.1], "RPBE": [0.0, 0.0, 13.0, 13.1, 13.1], "log10_prefactor": 18.2}]}, "the_precursor_alone": {"about": "One dose and purge of the precursor on the clean face at 400 °C, in rev-vdW-DF2's simulation.", "gases_given_off_less_taken_up_per_nm2": {"RuO4(g)": -5.4, "O2(g)": 3.4, "RuO3(g)": 0.018}, "left_on_each_nm2": {"RuO4*": 3.1, "O*": 2.3}, "one_of_its_routes": "RuO4(g) → RuO4*", "steps": [{"step": "RuO4(g) → RuO4*", "values": "as above"}]}, "by_thermodynamics": {"about": "Each reactant's most favourable overall reaction by itself or with the film, whatever its rate, among the calculated solids and this network's gases, by rev-vdW-DF2's free energy at 300 °C.", "RuO4": {"reaction": "Ru(s) + RuO4(g) → 2 RuO2(s)", "electronic energy, and free energy at 200, 300 and 400 °C with each gas at 1 bar, in eV": {"rev-vdW-DF2": [-3.74, -2.61, -2.39, -2.17], "r²SCAN+rVV10": [-4.71, -3.58, -3.36, -3.14], "optB88-vdW": [-4.13, -3.0, -2.77, -2.55], "RPBE": [-1.54, -0.41, -0.18, 0.04]}, "agreement": "The functionals agree on the sign at 300 °C, where they differ by up to 3.18 eV, or 146% of its mean size."}, "HCOOH": {"reaction": "HCOOH(g) → 3/4 CO2(g) + 1/4 CH4(g) + 1/2 H2O(g)", "electronic energy, and free energy at 200, 300 and 400 °C with each gas at 1 bar, in eV": {"rev-vdW-DF2": [-0.48, -0.78, -0.84, -0.9], "r²SCAN+rVV10": [-0.51, -0.81, -0.87, -0.93], "optB88-vdW": [-0.5, -0.8, -0.86, -0.92], "RPBE": [-0.62, -0.92, -0.98, -1.04]}, "agreement": "The functionals agree on the sign at 300 °C, where they differ by up to 0.14 eV, or 16% of its mean size."}}, "decomposition_in_the_gas": {"method": "Single points in Gaussian bases in our DFT code, on PBE0-D3(BJ) structures, for the single steps that a search with the learned potential OrbMol-v2 found likeliest. Saddles have transition-state theory's rates, and bonds that break without one a ceiling, from rejoining at every collision. The rates are for 10 Pa of the vapour in 100 Pa of N2, and are forward ones alone, so less is lost where the products rejoin. Surfaces, chains and routes of several steps aren't counted, and can be far faster. Against 5 measured rates of silanes' and aluminium alkyls' eliminations at high pressure, the rates were off by a mean factor of 18.1 in ωB97M-V, 19.8 in PBE0-D3(BJ) and 86.0 in r²SCAN-D4. As free-energy barriers, in ωB97M-V, 8 differences between them of over 0.2 eV (0.68 on average) were 29% off, and 100% had the right sign. So ωB97M-V missed our pass mark (tenfold, with differences under 50% off and 85% right in sign). No transition metal's rate was checked, nor the slowing at low pressure. These rates aren't in the simulation.", "RuO4": {"fastest_at_400_°C": "RuO4 → RuO3 + O", "doubts": ["Some of these results are doubtful; see the notes after them."], "log10 of a ceiling on the calculated channels' forward rate per second at 200, 300 and 400 °C": {"ωB97M-V": [-20.2, -14.3, -10.3], "PBE0-D3(BJ)": [-25.2, -18.4, -13.7], "r²SCAN-D4": [-33.4, -25.1, -19.3], "ωB97M(2)": [-27.5, -20.3, -15.3], "CCSD(T)": [-25.0, -18.2, -13.6]}, "notes_on_the_results": {"doubts": ["The total lacks RuO4 → RuO2 + O2, which has no rate but may be faster."]}}, "HCOOH": {"fastest_at_400_°C": "HCOOH → H2O + CO", "log10 of the calculated channels' forward rate per second at 200, 300 and 400 °C": {"ωB97M-V": [-18.4, -13.1, -9.4], "PBE0-D3(BJ)": [-18.0, -12.8, -9.1], "r²SCAN-D4": [-16.7, -11.7, -8.2], "ωB97M(2)": [-18.3, -13.0, -9.3], "CCSD(T)": [-18.4, -13.1, -9.3]}}}}, "simulated_growth": {"about": "Simulated every 25 °C. Growth is the metal's atoms a nm² in the last cycle, and counts from 0.15. It's unlimited, as in chemical vapour deposition, if it's over 30 or if a dose of the precursor by itself still deposits over a quarter as much after 200 to 1,900 s of it, on the shared steps, which lack any traps or routes that this cycle's add. That deposit may then still be changing, by tenfold or more. What one reactant deposits otherwise is named at about that share, and etching is a net loss of the metal. Such rates assume an endless supply of gas. Self-limited growth needn't be saturated, since the cycle may clear the residues that stop a reactant by itself. A window is where growth is self-limited, the metal's share of the deposit is within 9 at.% of the film's, the precursor doesn't go on depositing with its residues, and no foreign solid is named. One is named only if it's favoured at the end of every dose (in unlimited growth, of the precursor's), among the elements and the incomplete set of compounds, nearly all binary, that were calculated. The face also has to hold over one atom a nm² of each of its foreign elements, even if only in whole ligands, so a solid may be favoured within a window too. Of several, the one that gains most for each of its atoms is named, though another may be more stable. All four functionals put every checked deposition from a halide, a carbonyl or RuO4 too far uphill, by about half of its enthalpy's mean size, so a lack of growth, or etching, may be false even where they agree.", "doubt": "RuO3 leaves as fast as its vapour pressure in the model allows at 425 to 650 °C in rev-vdW-DF2; 625 to 650 °C in r²SCAN+rVV10; 450 to 650 °C in optB88-vdW. That rate is an upper bound, and the pressure can be several powers of ten off, so any etching, onset or end of growth there is unsure. Up to 400 °C the film is etched as RuO3 in only some functionals (300 to 400 °C in RPBE), so that may be their error. At 300 °C that gas's vapour pressure is about 1e-9 Pa in rev-vdW-DF2, 1e-15 Pa in r²SCAN+rVV10, 1e-10 Pa in optB88-vdW and 1e3 Pa in RPBE. In rev-vdW-DF2 at 50 to 225 °C the cycles leave over 1.5 units of adsorbed oxide on each nm². It's crowded by its footprint, a rough rule on which the growth can depend strongly.", "rev-vdW-DF2": {"outcomes": {"50 to 225 °C": "no growth of Ru, with solid RuO2 favoured", "250 to 375 °C": "self-limited growth", "400 to 425 °C": "self-limited growth; the precursor by itself deposits more if its residues can form RuO2", "450 to 650 °C": "unlimited growth, with solid RuO2 favoured; the precursor by itself deposits more if its residues can form RuO2"}, "°C": [100, 150, 200, 250, 300, 350, 400], "Ru from the precursor alone": [0, 0, 0, 0, 0, 0.014, 0.24], "the same if its residues can form solids": [0, 0, 0, 0, 0, 0.007, 3.0], "at_225_°C_where_the_cycles_give_no_growth": {"left_on_each_nm2": {"RuO4*": 4.4, "O*": 0.16}}}, "r²SCAN+rVV10": {"outcomes": {"50 to 400 °C": "no growth of Ru, with solid RuO2 favoured", "425 to 450 °C": "self-limited growth", "475 °C": "self-limited growth; the precursor by itself deposits more if its residues can form RuO2", "500 to 650 °C": "unlimited growth, with solid RuO2 favoured; the precursor by itself deposits more if its residues can form RuO2"}, "°C": [100, 150, 200, 250, 300, 350, 400], "Ru from the precursor alone": [0, 0, 0, 0, 0, 0, 0.034], "the same if its residues can form solids": [0, 0, 0, 0, 0, 0, 0.056], "at_400_°C_where_the_cycles_give_no_growth": {"left_on_each_nm2": {"RuO4*": 3.9, "O*": 0.35}, "most_limiting_step": "RuO4* → RuO4(g), in the dose and purge of HCOOH. Its barrier on the bare face is 7.02 eV. Made ten times faster both ways, it raises the growth a few cycles later from 0.11 to 0.45, the most of 15 tried that pile up no residue. Over the last 20 of 200 more cycles the mean growth is 0.45 with that haste, and 0.11 without."}}, "optB88-vdW": {"outcomes": {"50 to 225 °C": "no growth of Ru, with solid RuO2 favoured", "250 to 400 °C": "self-limited growth", "425 to 450 °C": "self-limited growth; the precursor by itself deposits more if its residues can form RuO2", "475 to 650 °C": "unlimited growth, with solid RuO2 favoured; the precursor by itself deposits more if its residues can form RuO2"}, "°C": [100, 150, 200, 250, 300, 350, 400], "Ru from the precursor alone": [0, 0, 0, 0, 0, 0.0076, 0.13], "the same if its residues can form solids": [0, 0, 0, 0, 0, 0.012, 0.34], "at_225_°C_where_the_cycles_give_no_growth": {"left_on_each_nm2": {"RuO4*": 4.4, "O*": 0.092}}}, "RPBE": {"outcomes": {"50 to 75 °C": "no growth of Ru, with solid RuO2 favoured", "100 to 275 °C": "no growth of Ru", "300 to 475 °C": "etching", "500 to 600 °C": "the equations couldn't be integrated", "625 to 650 °C": "etching"}, "°C": [100, 150, 200, 250, 300, 350, 400], "Ru from the precursor alone": [0, 0, -0.015, -0.038, -0.25, -4.7, -47], "at_275_°C_where_the_cycles_give_no_growth": {"left_on_each_nm2": {"O*": 8.1, "RuO4*": 0.19}}}, "rev-vdW-DF2, if every adsorbate crowds every other": {"50 to 275 °C": "no growth of Ru, with solid RuO2 favoured", "300 °C": "self-limited growth, with solid C favoured", "325 to 375 °C": "self-limited growth", "400 to 425 °C": "self-limited growth; the precursor by itself deposits more if its residues can form RuO2", "450 to 650 °C": "unlimited growth, with solid RuO2 favoured; the precursor by itself deposits more if its residues can form RuO2"}}, "one_simulated_cycle": {"about": "Cycle 3 of rev-vdW-DF2's simulation at 325 °C, on each nm². Only the largest amounts are given.", "doses": [{"dose": "RuO4", "gases_given_off_less_taken_up": {"RuO4(g)": -2.4, "O2(g)": 1.7}, "left_after_its_purge": {"O*": 4.8, "RuO4*": 2.4}}, {"dose": "HCOOH", "gases_given_off_less_taken_up": {"HCOOH(g)": -2100, "CO2(g)": 2100, "H2(g)": 2100, "H2O(g)": 13, "CO(g)": 7.1}, "left_after_its_purge": {"O*": 8.3}}]}, "simulated_window_up_to_400_°C": {"rev-vdW-DF2": "250 to 375 °C", "r²SCAN+rVV10": "none", "optB88-vdW": "250 to 400 °C", "RPBE": "none", "agreement": "The functionals disagree on whether there is one.", "rev-vdW-DF2, if every adsorbate crowds every other": "325 to 375 °C", "caveat": "Within rev-vdW-DF2's window, a long dose of the precursor by itself favours solid RuO2. It might go on decomposing on that solid, which the model can't show, so a real window may end far lower.", "solids_within_a_cycle": "At 325 °C rev-vdW-DF2 favours solid RuO2 after RuO4, by 0.39 eV an atom. The model keeps such atoms on top, for another dose to remove, so a real film may be less pure, or that solid.", "self-limited growth, without the window's other conditions": {"rev-vdW-DF2": "250 to 400 °C", "r²SCAN+rVV10": "none", "optB88-vdW": "250 to 400 °C", "RPBE": "none"}}}